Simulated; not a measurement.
{"formula": "KNa4CuO2S", "space_group": "P4/mmm", "property": "orbital make-up of the electronic states", "method": {"name": "r²SCAN, with Löwdin's projections of the states", "program": "our DFT code", "known_error": "In our tests on 61 crystals, our DFT code and VASP agreed within 0.05 eV on a centre and 1 point on a share nine times in ten, but another choice of orbitals often changes a share by 10 to 60% of itself, and typically moves a centre by 0.1 eV, or by 0.3 for an early metal's d and 0.7 for a metal's p."}, "notes": ["Our DFT code projects the states on free atoms' orbitals, made orthogonal by Löwdin's method, and our own script averages over energy, so counts and shares are approximate.", "A shell's centre is the mean energy of the middle 80% of its filled states, over all its element's atoms, and its marks are the means around their 10% and 90% points. Its count includes its share of the bonds, so a formally empty shell has one too.", "What a shell has below the lowest energy that is counted, as in the 2s bands of N, O and F, is left out, so its count can be short.", "Energies are from the valence-band top, and states are counted down to −12 eV, or −17 for K 3p. A shell may have gaps between its marks, so its centre is a mean and needn't be a level. Weight in a distant band can pull a mark far out, and the centre too.", "The shares of the highest filled and the lowest empty state are means over any states that are degenerate with them. Those within 0.3 eV can differ, since a flatter band nearby can outweigh that state.", "The remaining notes are on the crystal's structure and ground state.", "r²SCAN binds monovalent Cu in oxides too weakly against divalent Cu and the metal, by about 0.1 eV for each Cu atom in our test against measurement. So it makes Cu₂O unstable against CuO and Cu, though the real one is stable.", "r²SCAN puts Cu's and Ag's filled d levels too high, so such a compound's gap is typically 0.6 to 1.1 eV too narrow, and can close."], "caution": "Some of these results are doubtful; see the notes after them.", "values": {"filled_shells": {"K 3p": {"electrons_per_atom": 5.9, "centre_eV": -13.25, "lower_mark_eV": -13.4, "upper_mark_eV": -13.1}, "Cu 3d": {"electrons_per_atom": 9.5, "centre_eV": -1.42, "lower_mark_eV": -3.5, "upper_mark_eV": -0.1}, "O 2p": {"electrons_per_atom": 5.3, "centre_eV": -2.47, "lower_mark_eV": -3.9, "upper_mark_eV": -0.3}, "S 3p": {"electrons_per_atom": 5.4, "centre_eV": -1.3, "lower_mark_eV": -1.7, "upper_mark_eV": -0.9}}, "shares_within_0.3_eV_of_the_valence_band_top_percent": {"Cu 3d": 53, "O 2p": 40, "S 3p": 3, "the rest": 4}, "shares_within_0.3_eV_of_the_conduction_band_bottom_percent": {"Cu 3d": 19, "O 2p": 12, "S 3p": 2, "the rest": 67}, "shares_of_the_highest_filled_state_percent": {"Cu 3d": 49, "O 2p": 44, "S 3p": 6, "the rest": 2}, "shares_of_the_lowest_empty_state_percent": {"Cu 3d": 23, "O 2p": 8, "the rest": 69}}, "structure": {"cell": {"a": 4.547, "c": 8.668}, "sites": [["K", "1a", 0, 0, 0], ["Na", "4i", 0, 0.5, 0.2484], ["Cu", "1b", 0, 0, 0.5], ["O", "2g", 0, 0, 0.2945], ["S", "1c", 0.5, 0.5, 0]], "relaxed_in": "r²SCAN", "starting_structure": "a calculated one from the Open Quantum Materials Database"}, "ground_state": {"method": "r²SCAN", "program": "our DFT code", "energy_above_hull_meV_per_atom": 24, "magnetic_order": "none"}, "notes_on_the_results": {"notes": ["The highest energy at which K 3p holds most of the states is −13.07 eV, and the next band begins 1.95 eV above that.", "The rest of the states lies in shells that aren't named, such as most elements' outer s, or in no orbital, as between the atoms. At the conduction-band bottom it is so large that the named shells are a poor description. Most metals' empty p shells aren't projected on, so their neighbours' counts and shares take in part of that weight."]}, "run_times": {"this_property": ["Our DFT code, r²SCAN single point with density of states (9 atoms, 108 k-points, 1,008-point k-mesh for the density of states): 10 s on 16 vCPUs (Intel Xeon)."]}}